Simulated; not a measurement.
{"formula": "Zr2CTe", "space_group": "R3m", "property": "optical response and colour of a metal", "method": {"name": "r²SCAN", "program": "dft", "known_error": "In our tests on 21 metals, its reflectance near 633 nm missed the measured one by 4 percentage points in the median, but by 19 to 28 in copper, TiN and AuAl₂, and in an earlier test by 38 in VN."}, "notes": ["The spectrum is that of independent particles, without local fields or spin–orbit coupling. The free electrons' damping isn't calculated, but taken as 0.1 eV. The transitions between bands are smeared by 0.1 eV, and their lifetimes, which would smooth peaks and dips, are left out.", "A reflectance is a flat surface's at normal incidence, and the colour is that of its mirror reflection in daylight. They and ε are means over polarisations. The film is free-standing and has that mean ε, and the sunlight is AM1.5G. The sphere is far smaller than the wavelength, and a value for a range is a mean over photon energy. The dip is the lowest clear local minimum from 390 to 750 nm, and its place is only rough.", "The lowest plasmon is taken as the first energy at which ε₁ rises through zero with an ε₂ under 2, or under 5 if that zero is sharp. The strongest peak of energy loss can lie far higher. Over 8 eV ε₁ often grazes zero, so the plasmon can be many eV wide, and another zero could have counted. Its energy hasn't been tested against measurement."], "caution": "The crystal's structure or ground state is in some doubt; see the notes after the results.", "structure": {"cell": {"a": 3.547, "c": 20.045}, "sites": [["Zr", "3a", 0, 0, 0], ["Zr", "3a", 0, 0, 0.2146], ["C", "3a", 0, 0, 0.6037], ["Te", "3a", 0, 0, 0.7728]], "relaxed_in": "r²SCAN", "starting_structure": "a calculated one from the Alexandria database"}, "values": {"unscreened_plasma_energy_of_free_electrons_eV": 2.7, "least_unscreened_plasma_energy_over_polarisations_eV": 2.27, "polarisation_of_plasmon_and_onset": "across c", "lowest_plasmon_eV": 18.67, "interband_onset_eV": null, "reflectance_percent": {"450 nm": 39, "550 nm": 41, "633 nm": 44, "650 nm": 45}, "permittivity_at_633_nm": {"ε1": 4.4, "ε2": 14}, "dip_in_reflectance": {"wavelength_nm": 490, "reflectance_percent": 37}, "interband_ε2": {"0.5 eV": 17, "0.75 eV": 35, "1 eV": 27, "1.25 eV": 25, "1.5 eV": 19, "2 eV": 14, "3 eV": 12, "5 eV": 11}, "colour_CIELAB": {"L*": 70, "a*": 3, "b*": 2, "C*": 3}, "sunlight_absorbed_by_an_opaque_piece_percent": 53, "daylight_through_a_10_nm_film_percent": 34, "width_of_hyperbolic_range_eV": 0.0, "absorption_of_a_small_sphere_in_water_um2_per_um3": {"400 to 700 nm": 13, "700 to 1350 nm": 5.7}, "mean_interband_ε2_from_800_to_2500_nm": 26}, "ground_state": {"method": "r²SCAN", "program": "dft", "energy_above_hull_meV_per_atom": 19, "magnetic_order": "none"}, "notes_on_the_results": {"notes": ["The free electrons' plasma energy is 2.70 eV (2.9 across c and 2.3 along c). The plasmon is given for light polarised across c, where the crystal conducts best. That polarisation's ε₁ first rises through zero at 0.40 eV, but with an ε₂ of 23 that is too damped to count as a plasmon. The lowest zero that is sharp, or has little loss, is the plasmon at 18.67 eV.", "Up to 8 eV, the mean ε₂ of the transitions between bands has local peaks of 35 at 0.8 eV and 14 at 4.2 eV. For light polarised across c, the ε₂ of the transitions between bands is already over 1 at 0.3 eV, the lowest energy that is looked at, so no onset is given. A clear window, in which it stays under 1 just above the plasmon, is looked for only where the plasmon lies under 5 eV.", "At 633 nm, depending on the polarisation, it reflects 43% across c and 45% along c, a contrast of 2 points.", "The absorption of a small sphere of it in water has no strong, clear peak between 0.5 and 5 eV, but rises to 40 μm² per μm³ by 5 eV. The sphere's plasmon needs ε₁ near −3.5 and a small ε₂.", "From 4.32 eV to 4.82 eV, ε₁ is negative for one polarisation and positive for another, and that is the widest of several such stretches. But to count as hyperbolic it has to be larger in size than ε₂ in both, and no such range is 0.05 eV wide. Within that stretch it comes nearest at 4.44 eV, where ε is 3.0 + 13i across c and −0.95 + 13i along c.", "The remaining notes are on the crystal's structure and ground state.", "The crystal lies 19 meV per atom above another structure of this formula, one built by analogy with a form of Zr₂CS, in space group P6_3/mmc."]}, "run_times": {"this_property": ["r²SCAN single point with independent-particle optics (4 atoms, 864 k-points, 55 bands, k·p interpolation between the k-points): 43 s on 4 vCPUs (AMD EPYC)."]}}